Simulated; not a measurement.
{"series": "Crystals in P6_3/mmc with 2 N, 4 Ti and 2 X in the primitive cell: Hall coefficients", "what_changes": "the element X, and at times its site or the structure's type", "about": "These values are gathered from the members' own records, and the series may have further members that aren't given here. A pair of members is compared in the methods that have both. The methods disagree on it if two put it in opposite orders, each by more than any stated margin, and it's otherwise too close to tell if one is within that margin. Signs are counted likewise. A percentage is null where the mean size is within the margin. Agreement between methods doesn't show that they're right.", "quantities": [{"quantity": "the mean weak-field Hall coefficient at 295 K, for equal mean free paths, in 1e-10 m³/C", "methods_and_checks": ["Plane-wave PAW DFT, on perfect crystals at zero pressure, some of which may really be disordered, or stable only at another pressure or temperature. The main method is r²SCAN. Every method takes the main one's 0 K lattice. The transport is semiclassical, and the scattering isn't calculated: all states are assumed to have equal paths. The mean is a third of the Hall tensor's trace, and is negative for electrons. Our Hall coefficients missed their lab check, which was fixed beforehand for equal paths. In 15 nonmagnetic compounds at room temperature, two of them silicides and none an aluminide, the main method's differed from the measured ones by a median 59%, with one sign wrong, and 5 of 14 elements' signs were wrong too. For equal times the compounds' differed by 57%, with no sign wrong. With the phonons' own scattering they differed by 39%, with no sign wrong, in the 14 that gave a value. Most of the measurements are of films or were read off figures, and three doubtful ones were left out. Other studies of three of our worst misses, which we looked for only afterwards, differ from those used by up to tenfold and lie nearer to ours, so these figures may overstate our errors up to twofold."], "members": [{"member": "Ti2AlN (P6_3/mmc)", "note": "In r²SCAN its bands' parts of the mean Hall coefficient for equal paths nearly cancel, so unequal scattering could change even its sign.", "r²SCAN": -0.953, "PBEsol": -1.48, "LAK": -0.79, "HSE06": -1.14}, {"member": "Ti2GaN (P6_3/mmc)", "r²SCAN": -3.06, "PBEsol": -3.43, "LAK": -2.46, "HSE06": -3.26, "r²SCAN with spin–orbit coupling": -3.02}, {"member": "Ti2InN (P6_3/mmc)", "r²SCAN": -3.43, "PBEsol": -3.72, "LAK": -2.55, "HSE06": -3.74, "r²SCAN with spin–orbit coupling": -3.2}], "agreement": {"margin": 0.05, "all methods": {"on_each_member's_sign": {"agree": 3, "disagree": 0}, "on_each_pair's_order": {"agree": 3, "disagree": 0}}, "PBEsol against r²SCAN": {"on_each_member's_sign": {"agree": 3, "disagree": 0}, "on_each_pair's_order": {"agree": 3, "disagree": 0}, "mean_difference": -0.396, "mean_absolute_difference_as_percent_of_the_mean_size": 15.9, "mean_absolute_difference_in_changes_between_members_as_percent_of_their_mean_size": 9.6}, "LAK against r²SCAN": {"on_each_member's_sign": {"agree": 3, "disagree": 0}, "on_each_pair's_order": {"agree": 3, "disagree": 0}, "mean_difference": 0.548, "mean_absolute_difference_as_percent_of_the_mean_size": 22.1, "mean_absolute_difference_in_changes_between_members_as_percent_of_their_mean_size": 28.9}, "HSE06 against r²SCAN": {"on_each_member's_sign": {"agree": 3, "disagree": 0}, "on_each_pair's_order": {"agree": 3, "disagree": 0}, "mean_difference": -0.232, "mean_absolute_difference_as_percent_of_the_mean_size": 9.4, "mean_absolute_difference_in_changes_between_members_as_percent_of_their_mean_size": 5.0}, "r²SCAN with spin–orbit coupling against r²SCAN": {"on_each_member's_sign": {"agree": 2, "disagree": 0}, "on_each_pair's_order": {"agree": 1, "disagree": 0}, "mean_difference": 0.135, "mean_absolute_difference_as_percent_of_the_mean_size": 4.2, "mean_absolute_difference_in_changes_between_members_as_percent_of_their_mean_size": 51.4}}}, {"quantity": "the mean weak-field Hall coefficient at 295 K, for equal relaxation times, in 1e-10 m³/C", "methods_and_checks": ["Plane-wave PAW DFT, on perfect crystals at zero pressure, some of which may really be disordered, or stable only at another pressure or temperature. The main method is r²SCAN. Every method takes the main one's 0 K lattice. The transport is semiclassical, and the scattering isn't calculated: all states are assumed to have equal times. The mean is a third of the Hall tensor's trace, and is negative for electrons. Our Hall coefficients missed their lab check, which was fixed beforehand for equal paths. In 15 nonmagnetic compounds at room temperature, two of them silicides and none an aluminide, the main method's differed from the measured ones by a median 59%, with one sign wrong, and 5 of 14 elements' signs were wrong too. For equal times the compounds' differed by 57%, with no sign wrong. With the phonons' own scattering they differed by 39%, with no sign wrong, in the 14 that gave a value. Most of the measurements are of films or were read off figures, and three doubtful ones were left out. Other studies of three of our worst misses, which we looked for only afterwards, differ from those used by up to tenfold and lie nearer to ours, so these figures may overstate our errors up to twofold."], "members": [{"member": "Ti2AlN (P6_3/mmc)", "note": "In r²SCAN its bands' parts of the mean Hall coefficient for equal paths nearly cancel, so unequal scattering could change even its sign.", "r²SCAN": -2.37, "PBEsol": -3.21, "LAK": -1.99, "HSE06": -2.28}, {"member": "Ti2GaN (P6_3/mmc)", "r²SCAN": -5.01, "PBEsol": -5.95, "LAK": -4.1, "HSE06": -4.86, "r²SCAN with spin–orbit coupling": -4.89}, {"member": "Ti2InN (P6_3/mmc)", "r²SCAN": -8.49, "PBEsol": -10.4, "LAK": -6.55, "HSE06": -8.0, "r²SCAN with spin–orbit coupling": -8.1}], "agreement": {"margin": 0.05, "all methods": {"on_each_member's_sign": {"agree": 3, "disagree": 0}, "on_each_pair's_order": {"agree": 3, "disagree": 0}}, "PBEsol against r²SCAN": {"on_each_member's_sign": {"agree": 3, "disagree": 0}, "on_each_pair's_order": {"agree": 3, "disagree": 0}, "mean_difference": -1.23, "mean_absolute_difference_as_percent_of_the_mean_size": 23.3, "mean_absolute_difference_in_changes_between_members_as_percent_of_their_mean_size": 17.5}, "LAK against r²SCAN": {"on_each_member's_sign": {"agree": 3, "disagree": 0}, "on_each_pair's_order": {"agree": 3, "disagree": 0}, "mean_difference": 1.08, "mean_absolute_difference_as_percent_of_the_mean_size": 20.4, "mean_absolute_difference_in_changes_between_members_as_percent_of_their_mean_size": 25.5}, "HSE06 against r²SCAN": {"on_each_member's_sign": {"agree": 3, "disagree": 0}, "on_each_pair's_order": {"agree": 3, "disagree": 0}, "mean_difference": 0.243, "mean_absolute_difference_as_percent_of_the_mean_size": 4.6, "mean_absolute_difference_in_changes_between_members_as_percent_of_their_mean_size": 6.5}, "r²SCAN with spin–orbit coupling against r²SCAN": {"on_each_member's_sign": {"agree": 2, "disagree": 0}, "on_each_pair's_order": {"agree": 1, "disagree": 0}, "mean_difference": 0.255, "mean_absolute_difference_as_percent_of_the_mean_size": 3.8, "mean_absolute_difference_in_changes_between_members_as_percent_of_their_mean_size": 7.8}}}, {"quantity": "the mean weak-field Hall coefficient at 295 K, for the phonons' own scattering, in 1e-10 m³/C", "methods_and_checks": ["Plane-wave PAW DFT, on perfect crystals at zero pressure, some of which may really be disordered, or stable only at another pressure or temperature. The main method is r²SCAN. The linearised Boltzmann equation was solved at 295 K, at each functional's own 0 K lattice and without spin–orbit coupling, with harmonic phonons and their couplings from density-functional perturbation theory. It leaves out thermal expansion, anharmonicity, defects and all other scattering. The mean is a third of the Hall tensor's trace, and is negative for electrons. Our Hall coefficients missed their lab check, which was fixed beforehand for equal paths. In 15 nonmagnetic compounds at room temperature, two of them silicides and none an aluminide, the main method's differed from the measured ones by a median 59%, with one sign wrong, and 5 of 14 elements' signs were wrong too. For equal times the compounds' differed by 57%, with no sign wrong. With the phonons' own scattering they differed by 39%, with no sign wrong, in the 14 that gave a value. Most of the measurements are of films or were read off figures, and three doubtful ones were left out. Other studies of three of our worst misses, which we looked for only afterwards, differ from those used by up to tenfold and lie nearer to ours, so these figures may overstate our errors up to twofold."], "members": [{"member": "Ti2AlN (P6_3/mmc)", "r²SCAN": -2.0}, {"member": "Ti2GaN (P6_3/mmc)", "r²SCAN": -3.76}, {"member": "Ti2InN (P6_3/mmc)", "r²SCAN": -10.7}]}, {"quantity": "the transverse magnetoresistance at 295 K, in 10 T and for a path of 10 nm, in %", "methods_and_checks": ["Plane-wave PAW DFT, on perfect crystals at zero pressure, some of which may really be disordered, or stable only at another pressure or temperature. The main method is r²SCAN. Every method takes the main one's 0 K lattice. The transport is semiclassical, and the scattering isn't calculated: all states are assumed to have equal paths. It's a mean over three axes at right angles, and has no lab check."], "members": [{"member": "Ti2AlN (P6_3/mmc)", "r²SCAN": 1.0, "PBEsol": 1.2, "LAK": 0.95, "HSE06": 1.2}, {"member": "Ti2GaN (P6_3/mmc)", "r²SCAN": 1.5, "PBEsol": 1.7, "LAK": 1.3, "HSE06": 1.6, "r²SCAN with spin–orbit coupling": 2.3}, {"member": "Ti2InN (P6_3/mmc)", "r²SCAN": 1.5, "PBEsol": 1.8, "LAK": 1.2, "HSE06": 1.7, "r²SCAN with spin–orbit coupling": 2.3}], "agreement": {"margin": 0.01, "all methods": {"on_each_member's_sign": {"agree": 3, "disagree": 0}, "on_each_pair's_order": {"agree": 2, "disagree": 1}}, "PBEsol against r²SCAN": {"on_each_member's_sign": {"agree": 3, "disagree": 0}, "on_each_pair's_order": {"agree": 2, "disagree": 0, "too_close_to_tell": 1}, "mean_difference": 0.233, "mean_absolute_difference_as_percent_of_the_mean_size": 17.5, "mean_absolute_difference_in_changes_between_members_as_percent_of_their_mean_size": 20.0}, "LAK against r²SCAN": {"on_each_member's_sign": {"agree": 3, "disagree": 0}, "on_each_pair's_order": {"agree": 2, "disagree": 0, "too_close_to_tell": 1}, "mean_difference": -0.183, "mean_absolute_difference_as_percent_of_the_mean_size": 13.8, "mean_absolute_difference_in_changes_between_members_as_percent_of_their_mean_size": 50.0}, "HSE06 against r²SCAN": {"on_each_member's_sign": {"agree": 3, "disagree": 0}, "on_each_pair's_order": {"agree": 2, "disagree": 0, "too_close_to_tell": 1}, "mean_difference": 0.167, "mean_absolute_difference_as_percent_of_the_mean_size": 12.5, "mean_absolute_difference_in_changes_between_members_as_percent_of_their_mean_size": 20.0}, "r²SCAN with spin–orbit coupling against r²SCAN": {"on_each_member's_sign": {"agree": 2, "disagree": 0}, "on_each_pair's_order": {"agree": 0, "disagree": 0, "too_close_to_tell": 1}, "mean_difference": 0.8, "mean_absolute_difference_as_percent_of_the_mean_size": 53.3, "mean_absolute_difference_in_changes_between_members_as_percent_of_their_mean_size": null}}}]}